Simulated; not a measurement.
{"formula": "CaSc2TiO6", "space_group": "R3", "property": "phonon spectrum", "method": {"name": "harmonic phonons by finite displacements in r²SCAN", "program": "The DFT code for the forces and phonopy 4.13 for the interpolation, with our own scripts for the force constants and sums", "known_error": "In our tests of r²SCAN on insulators without moments, the highest optical frequency at Γ, without any longitudinal shift, was typically 1.3% from the measured one (91 crystals) and the entropy at 298 K 1.2% (62), with nine in ten within about 6 and 4%, but one soft polar mode was 30% too low."}, "notes": ["The force constants are from frozen waves at 4 distinct wavevectors, on a superlattice that is at least 10 Å across.", "The LO–TO splitting is from Born charges and ε∞ found by perturbation theory with r²SCAN.", "The optical frequencies at Γ are without the shift of the longitudinal modes.", "The sums over the modes are given whether or not the crystal survives to each temperature, and leave out anharmonicity and thermal expansion.", "An instability between the calculated wavevectors could be missed, as could a weak one to a uniform strain.", "The Debye temperature is that of a Debye spectrum with the same mean frequency, and can lie far from the usual one, which rests on the sound waves.", "The dispersion's lines are in the reciprocal axes of the conventional cell, and run from Γ up to the wave that doubles the primitive cell. A point with * is interpolated, which is least sure for the lowest branches, and can make a real mode imaginary. At ζ = 0 the longitudinal modes have their shift for that direction.", "Wavevectors q are in the reciprocal axes of the conventional cell.", "The remaining notes are on the crystal's structure and ground state.", "In a wide-gap oxide of Ti, V, Nb, Ta, Mo or W, the gap in r²SCAN is typically 0 to 15% below the measured edge of absorption, by our tests."], "structure": {"cell": {"a": 5.356, "c": 14.302}, "sites": [["Ca", "3a", 0, 0, 0], ["Sc", "3a", 0, 0, 0.2195], ["Sc", "3a", 0, 0, 0.7236], ["Ti", "3a", 0, 0, 0.5177], ["O", "9b", 0.0182, 0.3345, 0.1246], ["O", "9b", 0.0786, 0.7088, 0.2828]], "relaxed_in": "r²SCAN", "starting_structure": "a calculated one from the Alexandria database"}, "values": {"has_imaginary_modes": false, "highest_frequency_cm-1": 736, "optical_frequencies_at_gamma_cm-1": [166, 233, 235, 235, 255, 255, 286, 289, 289, 308, 308, 344, 350, 350, 392, 416, 416, 435, 447, 447, 461, 482, 482, 554, 554, 645, 681], "highest_longitudinal_frequency_at_gamma_cm-1": 736, "frequencies_at_zone_boundary_cm-1": {"q = (1/2, 0, 1/2)": [89, 130, 146, 156, 172, 189, 231, 249, 265, 273, 289, 306, 310, 321, 346, 357, 371, 396, 408, 414, 430, 443, 449, 484, 506, 542, 589, 630, 685, 715], "q = (0, 1/2, 1)": [114, 123, 148, 168, 184, 207, 225, 241, 249, 256, 269, 279, 308, 321, 349, 361, 373, 382, 412, 421, 435, 462, 481, 498, 516, 540, 572, 632, 662, 699], "q = (0, 0, 3/2)": [140, 140, 144, 148, 148, 206, 241, 241, 242, 286, 299, 299, 334, 334, 339, 359, 359, 397, 410, 410, 450, 450, 470, 486, 486, 552, 552, 616, 685, 721]}, "dispersion_cm-1": {"(ζ, 0, 0)": {"ζ = 0": [0, 0, 0, 166, 233, 235, 243, 255, 257, 286, 289, 296, 308, 331, 344, 350, 374, 392, 416, 435, 445, 447, 461, 477, 482, 551, 554, 645, 681, 736], "ζ = 3/4*": [99, 128, 136, 169, 186, 210, 231, 238, 256, 272, 281, 294, 324, 330, 344, 357, 375, 384, 409, 418, 441, 451, 469, 484, 509, 539, 571, 621, 677, 715], "ζ = 3/2": [114, 123, 148, 168, 184, 207, 225, 241, 249, 256, 269, 279, 308, 321, 349, 361, 373, 382, 412, 421, 435, 462, 481, 498, 516, 540, 572, 632, 662, 699]}, "(ζ, ζ, 0)": {"ζ = 0": [0, 0, 0, 166, 233, 235, 243, 255, 257, 286, 289, 296, 308, 331, 344, 350, 374, 392, 416, 435, 445, 447, 461, 477, 482, 551, 554, 645, 681, 736], "ζ = 1/3*": [116, 122, 138, 160, 176, 193, 218, 237, 259, 271, 287, 305, 315, 333, 339, 357, 376, 378, 407, 417, 441, 452, 464, 474, 507, 539, 592, 640, 670, 703], "ζ = 1/2": [114, 123, 148, 168, 184, 207, 225, 241, 249, 256, 269, 279, 308, 321, 349, 361, 373, 382, 412, 421, 435, 462, 481, 498, 516, 540, 572, 632, 662, 699]}, "(0, 0, ζ)": {"ζ = 0": [0, 0, 0, 167, 235, 235, 255, 255, 256, 289, 289, 308, 308, 343, 350, 350, 364, 409, 416, 416, 447, 447, 447, 482, 482, 554, 554, 618, 673, 725], "ζ = 3/4*": [79, 80, 132, 170, 193, 196, 240, 248, 265, 295, 299, 311, 315, 325, 344, 358, 374, 400, 400, 413, 448, 453, 461, 484, 486, 547, 558, 616, 681, 723], "ζ = 3/2": [140, 140, 144, 148, 148, 206, 241, 241, 242, 286, 299, 299, 334, 334, 339, 359, 359, 397, 410, 410, 450, 450, 470, 486, 486, 552, 552, 616, 685, 721]}}, "density_of_states": {"bin_width_cm-1": 40, "percent_of_modes": [0, 1, 4, 7, 6, 7, 9, 9, 8, 9, 9, 8, 6, 4, 3, 3, 4, 3, 1]}, "mean_frequency_cm-1": 363, "mean_frequency_by_element_cm-1": {"Ca": 234, "Sc": 282, "Ti": 306, "O": 421}, "debye_temperature_of_the_mean_frequency_K": 697, "widest_gap_cm-1": 23, "branch_groups": [{"branches": 27, "range_cm-1": [0, 593], "kinetic_energy_percent": {"O": 57, "Sc": 22, "Ca": 11, "Ti": 11}}, {"branches": 1, "range_cm-1": [616, 649], "kinetic_energy_percent": {"O": 94}}, {"branches": 1, "range_cm-1": [662, 685], "kinetic_energy_percent": {"O": 89}}, {"branches": 1, "range_cm-1": [699, 736], "kinetic_energy_percent": {"O": 84}}], "zero_point_energy_meV_per_atom": 67.5, "vibrational_free_energy_meV_per_atom": {"50 K": 67, "100 K": 67, "200 K": 60, "298 K": 46, "600 K": -34, "1000 K": -194}, "vibrational_entropy_J_per_K_mol_atoms": {"50 K": 0.6, "100 K": 3.1, "200 K": 10.4, "298 K": 17.2, "600 K": 32.2, "1000 K": 44.4}, "isochoric_heat_capacity_J_per_K_mol_atoms": {"50 K": 1.6, "100 K": 6.4, "200 K": 14.8, "298 K": 19.1, "600 K": 23.2, "1000 K": 24.3}, "isochoric_specific_heat_at_298_K_J_per_g_K": 0.697, "mean_on_site_force_constant_N_per_m": {"Ca": 159, "Sc": 255, "Ti": 328, "O": 189}, "rms_displacement_along_one_axis_at_298_K_Å": {"Ca": 0.082, "Sc": 0.068, "Ti": 0.065, "O": 0.077}, "rms_displacement_along_one_axis_at_0_K_Å": {"Ca": 0.047, "Sc": 0.041, "Ti": 0.039, "O": 0.055}, "rms_displacement_by_axis_at_298_K_Å": {"Ca": {"c": 0.09, "perpendicular to c": 0.078}, "Sc": {"c": 0.07, "perpendicular to c": 0.067}, "Ti": {"c": 0.067, "perpendicular to c": 0.064}, "O": {"c": 0.08, "perpendicular to c": 0.076}}}, "ground_state": {"method": "r²SCAN", "program": "dft", "energy_above_hull_meV_per_atom": 74, "magnetic_order": "none"}, "notes_on_the_results": {"notes": ["The zone's boundary is listed only where a wave doubles the cell. The softest mode there has 40% of its kinetic energy on O, 24% on Sc, 23% on Ca and 13% on Ti. O moves furthest."]}, "run_times": {"this_property": ["r²SCAN single point, 93 runs: from 6 s (10 atoms, 128 k-points) to 68 s (20 atoms, 64 k-points) on 4 vCPUs, summing to 44 min.", "r²SCAN DFPT permittivity and Born charges with their ground state (10 atoms, 98 k-points, further k-points of its own for the field's response): 5 s on 16 vCPUs (AMD EPYC).", "phonopy, phonon spectrum and thermal properties from given force constants (10 atoms): 6 s on 4 vCPUs (AMD EPYC).", "phonopy, phonon density of states from given force constants (10 atoms): 5 s on 4 vCPUs (AMD EPYC).", "phonopy, phonon dispersion from given force constants (10 atoms): 2 s on 4 vCPUs (AMD EPYC).", "Together these used 3.0 vCPU-hours."]}}